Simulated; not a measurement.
{"step": "SiClOH* → OH* + SiCl*", "face": "CsCl-type RuSi(110)", "about": "Part of a network of reactions for the thermal atomic layer deposition of RuSi on itself. The slab was cut from the crystal at rev-vdW-DF2's lattice (a = 2.931 Å), and is 6.3 Å thick, with its lowest 50% of atoms held and Ru and Si outermost. In rev-vdW-DF2 it had the lowest surface energy of 8 endings of 5 low-index faces that aren't polar, each in its smallest cell, at chemical potentials midway between those of the film's equilibria with its two neighbouring solids. In rev-vdW-DF2's tests of this slab with Cl, CO and an adatom, a finer k-mesh than the energies' moved an energy of adsorption by up to 0.03 eV (1.5%), a wider cell (where the site was the same) by 0.02 eV (1.1%), and more held layers by 0.04 eV (2.2%), where the percentages are of those energies' mean size. The film is taken to be this form of the crystal, though it may grow in another, or be amorphous.", "method": "Plane-wave PAW DFT in our DFT code. rev-vdW-DF2 made the structures and vibrations, from starts that learned potentials proposed, and r²SCAN+rVV10, optB88-vdW and RPBE are single points on those structures. optB88-vdW is close kin to rev-vdW-DF2, so their agreement shows little, and RPBE has no dispersion, so it binds large fragments too weakly. A star marks what is adsorbed. Each fragment is alone in its cell on a clean face, where a film that grows is crowded and rough. Energies are electronic, with no zero-point energy unless they say so. The slab is Ru32Si32, with its lowest 32 atoms held, in a cell of 0.97 nm² by 22.5 Å, with a dipole correction. Its k-mesh is 2×2 shifted for structures and 3×3 for energies, which are extrapolated from a Gaussian smearing of 0.2 eV. Each energy had a search for lower electronic states. rev-vdW-DF2's also tested for a magnet, and the other methods have spin only where it found one. Wavenumbers are with the slab held still, so by the reduced mass the stretch of a bond to one of its atoms is too low, by up to about half where that atom is much the lighter. Reactants and products are each at their lowest found, and apart, from runs that aren't among those timed here. Atoms count as bonded within 1.22 times the sum of their covalent radii plus 0.1 Å, and hollows of different stacking aren't told apart.", "search": "The learned potential PET-MAD began 18 scans and 40 guesses with the bonds half made, and refined the lowest, which it also tried at 24 other places. Another learned potential climbed from 32 copies of the lowest tops. DFT tried 3 of the lowest paths, and a lower one may exist. Moves between sites and conformers are taken to be faster than the step. One calculator jumped between all these structures, which is the likely cause of any warning on its trajectory's energy.", "known_errors": ["Against 15 barriers of small molecules on Ru, Rh, Ir and NiAl, derived from measurements (three are those of functionals that match molecular beams, one of them RPBE), the mean absolute error was 0.41 eV (46% of the mean size) in rev-vdW-DF2, 0.50 (55%) in r²SCAN+rVV10, 0.35 (39%) in optB88-vdW and 0.16 (18%) in RPBE. On average rev-vdW-DF2 put the 7 from the gas 0.56 eV (77%) too low, the 5 splittings on the surface 0.29 eV (31%) too low and the 3 recombinations 0.28 eV (22%) too high. In rev-vdW-DF2, 29 differences between them of over 0.2 eV (0.87 on average) were 58% off, and 86% had the right sign. So rev-vdW-DF2 missed our pass mark (0.2 eV and 25%, with differences under 50% off and 85% right in sign). RPBE met it. Trends between faces are barely tested. No measured case had a halogen, a precursor or a large ligand, or was on Mo or a silicide.", "A random 162 steps were searched again on PET-MAD alone, about three times as hard and from another seed. In rev-vdW-DF2 its top was over 0.1 eV lower (about 14% of a typical barrier) in 24, and that much higher in 11. Only 10 of the lower ones were converged saddles that lead to the products, and those were at most 0.5 eV lower.", "As a test of the program alone, VASP made r²SCAN+rVV10 single points on the same structures for 1099 steps of smaller fragments without spin. Its barriers differed from our DFT code's by a mean 0.004 eV (0.6% of their mean size), and by at most 0.03."], "outcome": "The top is a saddle that was converged on DFT's forces, with a negative curvature along its mode. DFT relaxations from its two sides gave the structures before and after it. Those could stop at 0.05 eV/Å, so either may be a shelf and no true minimum.", "top_above_the_reactants_eV": {"rev-vdW-DF2": 1.2, "r²SCAN+rVV10": 1.35, "optB88-vdW": 1.12, "RPBE": 1.24, "range": "0.23 eV, 19% of their mean size (0.23 eV without RPBE)"}, "reaction_energy_eV": {"rev-vdW-DF2": 0.79, "r²SCAN+rVV10": 0.85, "optB88-vdW": 0.71, "RPBE": 0.71, "range": "0.14 eV, 18% of their mean size (0.14 eV without RPBE)", "signs": "agree"}, "rates": {"about": "By transition-state theory, at kT/h over the highest in free energy of the top and the two sides, with no tunnelling, diffusion or count of equivalent paths. Where two fragments meet, a constant is per site, and is to be multiplied by both coverages. The adsorbate's atoms vibrate harmonically on a rigid slab, with imaginary modes and those under 50 cm⁻¹ raised to that, which understates the entropy of what is loosely bound.", "°C": [200, 300, 400], "forward": {"rev-vdW-DF2_zero_point_change_to_the_top_eV": -0.02, "rev-vdW-DF2_prefactor_over_the_top_at_300_°C_per_s": "1.7e+12", "log10_rate_constant_per_s": {"rev-vdW-DF2": [-0.4, 1.8, 3.4], "r²SCAN+rVV10": [-1.9, 0.5, 2.3], "optB88-vdW": [0.4, 2.5, 3.9], "RPBE": [-0.8, 1.5, 3.1], "range": [2.3, 2.0, 1.6], "range_without_RPBE": [2.3, 2.0, 1.6]}}, "backward": {"rev-vdW-DF2_zero_point_change_to_the_top_eV": 0.0, "rev-vdW-DF2_prefactor_over_the_top_at_300_°C_per_s": "1.3e+12", "log10_rate_constant_per_s": {"rev-vdW-DF2": [7.8, 8.5, 9.0], "r²SCAN+rVV10": [6.8, 7.7, 8.4], "optB88-vdW": [7.7, 8.4, 9.0], "RPBE": [6.5, 7.5, 8.2], "range": [1.3, 1.0, 0.8], "range_without_RPBE": [1.0, 0.8, 0.6]}}}, "in_rev-vdW-DF2": {"apart": {"SiClOH*": "Si to 2 Ru and 2 Si", "OH*": "O to 1 Si", "SiCl*": "Si to 2 Ru and 2 Si"}, "along_the_path": {"before": {"eV_against_the_top_on_the_structures_mesh": -1.24, "parting_O1–Si3_Å": 1.66, "bonded": "Si to 2 Ru and 2 Si"}, "top": {"eV_against_the_top_on_the_structures_mesh": 0.0, "parting_O1–Si3_Å": 2.25, "bonded": "O to 1 Si; Si to 2 Ru and 1 Si"}, "after": {"eV_against_the_top_on_the_structures_mesh": -0.53, "parting_O1–Si3_Å": 3.7, "bonded": "O to 1 Si; Si to 2 Ru and 2 Si"}}, "at_the_top": {"bonds_to_the_slab_Å": {"O1–Si(s)": [1.8], "Si3–Ru(s)": [2.29, 2.44], "Si3–Si(s)": [2.7]}, "own_bonds_Å": {"O1–H2": 0.98, "O1–Si3": 2.25, "Si3–Cl4": 2.07}, "bader_charge_e": -0.21, "bader_charges_e": {"O1": -1.35, "H2": 0.56, "Si3": 1.3, "Cl4": -0.72}, "work_function_eV": {"clean": 5.14, "with_it": 4.89}, "d_band_centre_of_the_bonded_atoms_when_clean_eV": -1.33, "largest_move_of_a_slab_atom_Å": 0.72, "wavenumbers_cm-1": "196i 40 83 147 154 216 247 427 494 571 898 3570", "structure_Å": "O1 0.00 0.00 2.29; H2 -0.72 0.36 2.85; Si3 0.27 -2.16 1.75; Cl4 0.53 -2.65 3.74; Si(s) 0.18 0.70 0.64; Si(s) -1.49 -1.36 -0.14; Ru(s) 1.31 -1.43 -0.15; Ru(s) -0.51 -3.67 -0.01"}}, "run_times": ["a search for a fragment's poses with the learned potential PET-MAD (68 atoms): 517 s on 16 vCPUs (AMD EPYC).", "a search for a step's saddles with the learned potential PET-MAD (68 atoms): 713 s on 16 vCPUs (AMD EPYC).", "rev-vdW-DF2 search for a saddle and its ends in our DFT code, with the learned potential PET-MAD choosing the steps, 2 runs (68 atoms): 111 to 2,362 s each on 16 vCPUs (AMD EPYC).", "rev-vdW-DF2 relaxation of a slab in our DFT code (64 atoms): 22 s on 16 vCPUs (AMD EPYC).", "rev-vdW-DF2 single point on a slab in our DFT code, with a search for lower electronic states, 3 runs (64 to 68 atoms): 13 to 209 s each on 16 vCPUs (AMD EPYC).", "r²SCAN+rVV10 single point on a slab in our DFT code, with a search for lower electronic states, 2 runs (64 to 68 atoms): 57 to 144 s each on 16 vCPUs (AMD EPYC).", "optB88-vdW single point on a slab in our DFT code, with a search for lower electronic states, 2 runs (64 to 68 atoms): 25 to 45 s each on 16 vCPUs (AMD EPYC).", "RPBE single point on a slab in our DFT code, with a search for lower electronic states, 2 runs (64 to 68 atoms): 15 to 27 s each on 16 vCPUs (AMD EPYC).", "searches for saddles and their ends with a learned potential, and not DFT (68 atoms): 16 s on one shared H100.", "rev-vdW-DF2 force constants of an adsorbate by finite differences in our DFT code (68 atoms): 224 s on 16 vCPUs (AMD EPYC)."]}